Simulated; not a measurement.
{"formula": "CaNiAl3", "space_group": "Pnma", "property": "electric field gradients and quadrupole couplings", "method": {"name": "r²SCAN", "program": "our DFT code", "known_error": "In our tests on 74 crystals, 83 quadrupole couplings of various elements lay typically 10% from the measured ones, and within 25% four times in five, though small ones can be far off."}, "notes": ["The gradients are for atoms at rest. Vzz is the tensor's principal value of largest size. A coupling is the size of eQVzz/h, for the isotope's tabulated quadrupole moment Q (Stone, IAEA, INDC(NDS)-0833, 2021). A site's number counts its element's sites in the structure's order.", "The gradient at Ni is less sure than the known error says. In our repeats of gradients over 0.3 × 10²¹ V/m² that passed our other checks, our DFT code's and VASP's sizes differed by over a quarter at 17 of 48 sites of Ni and 12 of 44 of Ir, against 4% of all others."], "caution": "Some of these results are doubtful; see the notes after them.", "values": {"sites": {"Ca": {"Vzz_1e21_V_per_m2": 1.95, "asymmetry": 0.52, "isotope": "43Ca", "quadrupole_coupling_size_MHz": 1.92, "highest_NQR_line_MHz": 0.401}, "Ni": {"Vzz_1e21_V_per_m2": 2.07, "asymmetry": 0.97, "isotope": "61Ni", "quadrupole_coupling_size_MHz": 8.13, "highest_NQR_line_MHz": 4.66}, "Al1": {"Vzz_1e21_V_per_m2": 1.61, "asymmetry": 0.76, "Vzz_axis": "at 60° to its shortest bond (to Ni)", "isotope": "27Al", "quadrupole_coupling_size_MHz": 5.72, "highest_NQR_line_MHz": 1.57}, "Al2": {"Vzz_1e21_V_per_m2": 1.7, "asymmetry": 0.29, "Vzz_axis": "at 89° to its shortest bond (to Ni)", "isotope": "27Al", "quadrupole_coupling_size_MHz": 6.04, "highest_NQR_line_MHz": 1.78}, "Al3": {"Vzz_1e21_V_per_m2": -4.44, "asymmetry": 0.04, "Vzz_axis": "towards a neighbouring Ni", "isotope": "27Al", "quadrupole_coupling_size_MHz": 15.8, "highest_NQR_line_MHz": 4.72}}}, "structure": {"cell": {"a": 8.16, "b": 4.028, "c": 10.846}, "sites": [["Ca", "4c", 0.1823, 0.25, 0.0047], ["Ni", "4c", 0.115, 0.25, 0.3587], ["Al", "4c", 0.0514, 0.25, 0.5823], ["Al", "4c", 0.3522, 0.25, 0.7266], ["Al", "4c", 0.3874, 0.25, 0.2741]], "relaxed_in": "r²SCAN", "starting_structure": "a calculated one from the Alexandria database"}, "ground_state": {"method": "r²SCAN", "program": "our DFT code", "energy_above_hull_meV_per_atom": 16, "magnetic_order": "none"}, "notes_on_the_results": {"notes": ["By Löwdin's projections, Al1's p orbital along the axis of Vzz holds 0.73 electrons, and the two across it 0.81 each on average; Al2's p orbital along the axis of Vzz holds 0.73 electrons, and the two across it 0.82 each on average; Al3's p orbital along the axis of Vzz holds 0.90 electrons, and the two across it 0.69 each on average. These counts move charge from anions to cations, so they compare only between sites with like neighbours, and to about 0.03 electron. In our tests such counts followed large changes of a gradient, but not always those of about 10%.", "At Ca and Ni, a coarser mesh of k-points may change the gradient by up to a quarter, or by 0.04 × 10²¹ V/m² where it is small.", "Where the asymmetry is near 1, Vzz's sign and axis say little."]}, "run_times": {"this_property": ["Our DFT code, r²SCAN single point with electric field gradients, 2 runs (20 atoms): 14 s (264 k-points) and 23 s (528 k-points) on 16 vCPUs (AMD EPYC).", "Our DFT code, r²SCAN single point (20 atoms, 264 k-points): 19 s on 16 vCPUs (AMD EPYC).", "Together these used 15 vCPU-minutes."]}}